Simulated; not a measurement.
{"series": "Nb at charge +4 in amorphous films", "what_changes": "the film", "about": "These values are gathered from the members' own records, and the series may have further members that aren't given here. A pair of members is compared in the methods that have both. The methods disagree on it if two put it in opposite orders, each by more than any stated margin, and it's otherwise too close to tell if one is within that margin. Signs are counted likewise. A percentage is null where the mean size is within the margin. Agreement between methods doesn't show that they're right.", "quantities": [{"quantity": "the barrier to moving 10 Å from the lowest site, in eV", "methods_and_checks": ["Plane-wave PAW DFT, at Γ, as means over one to four periodic amorphous cells. The cells were quenched by a learned potential, or built by bond switching with an assumed chemistry and annealed by one, and then relaxed by DFT. r²SCAN found the structures. The other methods are single points at its lowest sites and its one or two highest tops, and may themselves prefer others. DD-PBE0 is PBE0 with 1/ε∞ of exact exchange. The guest is one added atom, and a charge is the whole cell's. The barriers missed their check, as singly charged ions' barriers in SiO₂ and As₂Se₃ were about a quarter too low, and most other films and charges are unchecked. Cells scatter by about 20%, and barriers over 2.8 eV are usually too high, as lower chains are missed."], "members": [{"member": "amorphous Hf₂Si₂O₅N₂", "note": "r²SCAN's cells give 3.98 and 4.18. Some have doubts on their state or path.", "r²SCAN+rVV10": 4.09, "PBEsol": 3.85, "HSE06": 4.02, "DD-PBE0": 4.05}, {"member": "amorphous Zn₂SiO₄", "note": "r²SCAN's cells give 4.74 and 4.84. Some have doubts on their state or path.", "r²SCAN": 4.79, "r²SCAN+rVV10": 4.8, "PBEsol": 4.68, "HSE06": 4.69, "DD-PBE0": 4.69}, {"member": "amorphous ZrSiO₄", "note": "Some have doubts on their state or path.", "r²SCAN": 3.97, "r²SCAN+rVV10": 3.96, "PBEsol": 3.6, "HSE06": 4.1, "DD-PBE0": 4.22}, {"member": "amorphous Zr₂Al₂O₇", "note": "r²SCAN's cells give 4.24 and 5.68. Some have doubts on their state or path.", "r²SCAN": 4.96, "r²SCAN+rVV10": 4.98, "PBEsol": 4.5, "HSE06": 4.88, "DD-PBE0": 4.9}]}]}